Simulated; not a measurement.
{"formula": "Sc2IrAl3", "space_group": "P6_3/mmc", "property": "electron–phonon coupling and superconductivity", "method": {"name": "An attempt at harmonic phonons and their coupling to the electrons by linear response in r²SCAN, without spin–orbit coupling, and then at the isotropic Eliashberg equations, with an assumed μ* of 0.13, the conventional value (arXiv:cond-mat/9604124), which we take at the phonons' root mean square energy", "program": "dft", "known_error": "In our tests on 39 superconductors it gave 0.3 to 5.5 times the measured transition temperature, and typically 1.3 times, on 20 its λ was typically 1.5 times the value inferred from experiment, and a few metals that hardly superconduct, or don't, got transitions of up to 12 K."}, "notes": ["The DFT code relaxed the crystal again in r²SCAN, where its volume is the same. Linear response gave its harmonic phonons and their coupling to the electrons, on a mesh that stands for a supercell 16 Å wide. The electrons' smearing of 0.4 eV, with which the phonons were calculated, can hide a weak charge-density wave. For the sums over the Fermi surface, the phonons and their coupling were interpolated onto a much denser mesh.", "With an eighth of the points on the mesh for the Fermi surface, λ comes out within 1%. The full mesh's density of states is within 3% of the converged one. The phonons' own mesh wasn't refined. At q = (0.5, 0, 0) and q = (0.5, 0, 0.5) in the reciprocal axes of the cell that is given, where a distortion would double the primitive cell, the phonons are merely interpolated, so an instability there could be missed.", "Spin–orbit coupling is left out, which may matter with Ir."], "caution": "Some of these results are doubtful; see the notes after them.", "values": {"electron_phonon_coupling_lambda": null, "superconducting_temperature_K": null}, "structure": {"cell": {"a": 5.286, "c": 8.45}, "sites": [["Sc", "4f", "1/3", "2/3", 0.0564], ["Ir", "2a", 0, 0, 0], ["Al", "6h", 0.8339, 0.6678, 0.25]], "relaxed_in": "r²SCAN", "starting_structure": "a calculated one from the Open Quantum Materials Database"}, "ground_state": {"method": "r²SCAN", "program": "dft", "energy_above_hull_meV_per_atom": 0, "magnetic_order": "ferromagnetic", "kind_of_order_is_decided_in_this_method": false}, "notes_on_the_results": {"notes": ["No value is given. The ground state has moments, which a run in PBEsol didn't keep, and this calculation is of the crystal without them.", "The run's numbers follow all the same. They may be far off.", "Coupling: λ = 0.17, with 0.47 states per eV per atom at r²SCAN's Fermi level. The phonons that couple have a logarithmic mean of 22.5 meV and a root mean square of 26.7 meV, so λ⟨ω²⟩ = 122 meV². That product goes inversely as the mass of the atoms that move, so it weighs light atoms most, and compares the strength of scattering only between crystals of like masses. The highest phonon is 60.1 meV.", "Phonons under 24.5 meV give half of λ. By wavevector, the 42% of the zone that couples most strongly gives half. The three lowest of the 36 branches give 11%. By the atoms that move, Sc gives 0.08, Ir gives 0.03 and Al gives 0.06.", "Transition: the isotropic Eliashberg equations give none down to 0.1 K with an assumed repulsion of μ* = 0.13, or even 0.10.", "The coupling makes the electrons 1 + λ = 1.17 times as heavy, and with that their heat capacity over the temperature is γ = 7.79 mJ/(mol K²) per formula unit. The bands alone give a plasma energy of E = 2.0 eV and a Fermi speed of v = 0.24 × 10⁶ m/s, in the mean over directions. With no isotropic transition, no gap, penetration depth or coherence length is given.", "The remaining notes are on the crystal's structure and ground state.", "The magnetic order is undecided, since the lowest states are too close to rank with confidence. DFT often gives a metal weak moments that the real one lacks, so this one's may not be real."]}, "run_times": {"this_property": ["r²SCAN single point, 2 runs (12 atoms): 7 s (75 k-points) and 19 s (600 k-points) on 4 vCPUs (Intel Xeon).", "r²SCAN relaxation (12 atoms, 245 k-points, 3 steps): 10 s on 16 vCPUs (Intel Xeon).", "r²SCAN DFPT electron–phonon coupling with its ground state, Boltzmann resistivity and Eliashberg equations (12 atoms, 144 k-points, 18-point q-mesh, 3,888-point fine k- and q-mesh): 9.7 min on 60 vCPUs (Intel Xeon).", "Together these used 9.8 vCPU-hours."]}}